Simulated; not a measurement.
{"formula": "Y4P3Te", "space_group": "P6_3/mmc", "property": "relaxed structure and formation energy", "method": {"name": "r²SCAN", "program": "dft", "known_error": "On compounds other than oxides and halides in our tests, it missed measured formation enthalpies by 0.06 eV per atom and volumes by 1.6% on average. Its competing phases and elements may have used any of our builds. Put on one zero, their energies agreed within 0.13 meV per atom in nine of ten, but about one magnetic run in fifty ended in another state."}, "notes": ["A learned potential took the relaxation's first steps, and DFT finished it. No distortion of lower symmetry was looked for, except any that an order of spins or orbitals brings, so the crystal may be unstable against one.", "The values with spin–orbit coupling rest on a further run, with no atom moved. All the others leave it out.", "The hull is built from a list of measured and predicted phases of these elements, in the same method. Most of those were relaxed by a learned potential and then loosely by DFT, which in a few left the potential's cell as it was.", "In our tests the cohesive energies of 22 transition metals missed by 0.4 eV per atom on average, and a compound carries its elements' errors in proportion.", "The states at the Fermi level are averaged over about 0.1 eV.", "A label such as Y1 counts that element's sites, in the structure's order.", "The formation energy is relative to hcp Y (ferromagnetic in r²SCAN, unlike the real metal; the moments lower that metal by about 40 meV per Y atom), black P (measured enthalpies usually start from red P or else from white P, which lies higher) and trigonal Te.", "Our list of phases has no other structure of this formula, so none was compared."], "values": {"formation_energy_eV_per_atom": -1.862, "energy_above_hull_meV_per_atom": 0, "cohesive_energy_eV_per_atom": 5.48, "band_gap_eV": 0.0, "states_at_fermi_level_per_eV_per_atom": 0.19, "unenhanced_sommerfeld_coefficient_mJ_per_K2_per_mol_of_atoms": 0.44, "density_g_per_cm3": 4.9, "volume_Å3_per_atom": 24.41, "magnetic_order": "none", "formation_energy_with_spin_orbit_eV_per_atom": -1.86, "band_gap_with_spin_orbit_eV": 0.0, "states_at_fermi_level_with_spin_orbit_per_eV_per_atom": 0.19, "dimensions_of_bonding": 3, "is_polar": false, "nearest_neighbours_Å": {"Y–P": 2.76, "Y–Te": 3.15}, "neighbours": {"Y1": "3 P at 2.76 Å and 3 Te at 3.15 Å [YP₃Te₃ octahedron, angles 81 to 95°]", "Y2": "6 P (3 at 2.83 and 3 at 2.90 Å) [YP₆ octahedron]", "P1": "6 Y at 2.83 Å", "P2": "6 Y (3 at 2.76 and 3 at 2.90 Å)", "Te": "6 Y at 3.15 Å"}, "shortest_distances_of_other_pairs_Å": {"Y–Y": 3.91}, "lowest_mixture_of_other_formulas": [{"formula": "Y3P2Te", "space_group": "P6_3/mmc", "share_of_atoms": 0.75, "formation_energy_eV_per_atom": -1.858, "structure_is_by_analogy": true}, {"formula": "YP", "space_group": "Fm-3m", "share_of_atoms": 0.25, "formation_energy_eV_per_atom": -1.872, "structure_is_from": "the Materials Project"}], "energy_above_that_mixture_meV_per_atom": 0}, "structure": {"cell": {"a": 4.08, "c": 27.097}, "sites": [["Y", "4e", 0, 0, 0.1729], ["Y", "4f", "1/3", "2/3", 0.0576], ["P", "2a", 0, 0, 0], ["P", "4f", "1/3", "2/3", 0.6197], ["Te", "2c", "1/3", "2/3", 0.25]], "relaxed_in": "r²SCAN", "before_relaxation": {"source": "a calculated one from the Alexandria database", "space_group": "P6_3/mmc", "cell": {"a": 4.079, "c": 27.108}, "sites": [["Y", "4e", 0, 0, 0.1725], ["Y", "4f", "1/3", "2/3", 0.0575], ["P", "2a", 0, 0, 0], ["P", "4f", "1/3", "2/3", 0.6194], ["Te", "2c", "1/3", "2/3", 0.25]]}}, "notes_on_the_results": {"notes": ["Through its 3 P and 3 Te, Y1 shares a face with 1 Y, edges with 9 Y, and corners with 9 Y (Y–P/Te–Y 136 to 176°). Through its 6 P, Y2 shares edges with 12 Y, and corners with 6 Y (Y–P–Y 176 to 180°).", "The relaxed crystal is itself among the listed phases, one from Alexandria.", "No lower state came from starting with parallel spins.", "Its electrons could fill whole bands, but these overlap the next by at least 1.78 eV."]}, "run_times": {"relaxation_and_ground_state": ["The learned potential PET-MAD, first guess at the structure, which DFT may not use (16 atoms): 13 s on 4 vCPUs (AMD EPYC).", "r²SCAN single point, 3 runs (16 atoms): from 16 s (36 k-points, spin-polarised) to 23 s (288 k-points) on 4 vCPUs (AMD EPYC), summing to 55 s.", "r²SCAN single point, 2 runs (16 atoms, 162 k-points, spin-polarised, light settings): 7 to 9 s each on 16 vCPUs (AMD EPYC).", "r²SCAN relaxation (16 atoms, 162 k-points, 5 steps): 13 s on 16 vCPUs (AMD EPYC).", "r²SCAN single point with band energies (16 atoms, 200 k-points, bands at 78 k-points): 13 s on 16 vCPUs (AMD EPYC).", "r²SCAN single point with density of states (16 atoms, 98 k-points, 784-point k-mesh for the density of states): 12 s on 16 vCPUs (AMD EPYC).", "r²SCAN+SOC single point with density of states (16 atoms, 98 k-points, 784-point k-mesh for the density of states): 33 s on 16 vCPUs (AMD EPYC).", "Together these used 28 vCPU-minutes."]}}